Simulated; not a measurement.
{"formula": "Sr4Rh2CuZn", "space_group": "P-6m2", "property": "electric field gradients and quadrupole couplings", "method": {"name": "r²SCAN+rVV10", "program": "dft", "known_error": "In our tests on 74 crystals, 83 quadrupole couplings of various elements lay typically 10% from the measured ones, and within 25% four times in five, though small ones can be far off."}, "notes": ["The gradients are for atoms at rest. Vzz is the tensor's principal value of largest size. A coupling is the size of eQVzz/h, for the isotope's tabulated quadrupole moment Q (Stone, IAEA, INDC(NDS)-0833, 2021). A site's number counts its element's sites in the structure's order."], "values": {"sites": {"Sr1": {"Vzz_1e21_V_per_m2": -1.93, "asymmetry": 0.0, "isotope": "87Sr", "quadrupole_coupling_size_MHz": 14.2, "highest_NQR_line_MHz": 2.37}, "Sr2": {"Vzz_1e21_V_per_m2": -1.76, "asymmetry": 0.0, "isotope": "87Sr", "quadrupole_coupling_size_MHz": 13.0, "highest_NQR_line_MHz": 2.17}, "Rh1": {"Vzz_1e21_V_per_m2": 2.82, "asymmetry": 0.0}, "Rh2": {"Vzz_1e21_V_per_m2": 4.33, "asymmetry": 0.0}, "Cu": {"Vzz_1e21_V_per_m2": 2.84, "asymmetry": 0.0, "Vzz_axis": "along c", "isotope": "63Cu", "quadrupole_coupling_size_MHz": 15.1, "highest_NQR_line_MHz": 7.55}, "Zn": {"Vzz_1e21_V_per_m2": 7.71, "asymmetry": 0.0, "isotope": "67Zn", "quadrupole_coupling_size_MHz": 22.8, "highest_NQR_line_MHz": 6.83}}}, "structure": {"cell": {"a": 4.279, "c": 15.794}, "sites": [["Sr", "2g", 0, 0, 0.3713], ["Sr", "2h", "1/3", "2/3", 0.1233], ["Rh", "1e", "2/3", "1/3", 0], ["Rh", "1f", "2/3", "1/3", 0.5], ["Cu", "1a", 0, 0, 0], ["Zn", "1d", "1/3", "2/3", 0.5]], "relaxed_in": "r²SCAN+rVV10", "starting_structure": "a calculated one from the Open Quantum Materials Database"}, "ground_state": {"method": "r²SCAN+rVV10", "program": "dft", "energy_above_hull_meV_per_atom": 3, "magnetic_order": "none"}, "notes_on_the_results": {"notes": ["By Löwdin's projections, Cu's d orbitals hold 9.71 electrons, and dxy + dx²−y² − (dxz + dyz)/2 − dz² is −0.07, with z along the axis of Vzz. These counts move charge from anions to cations, so they compare only between sites with like neighbours, and to about 0.03 electron. A positive imbalance makes Vzz more positive, but uneven p orbitals, which aren't counted, often outweigh it.", "At Sr1, Sr2, Rh1, Rh2 and Zn, a coarser mesh of k-points may change the gradient by up to a quarter, or by 0.04 × 10²¹ V/m² where it is small."]}, "run_times": {"this_property": ["r²SCAN+rVV10 single point with electric field gradients, 2 runs (8 atoms): 17 s (900 k-points) and 40 s (2,166 k-points) on 16 vCPUs (AMD EPYC).", "r²SCAN+rVV10 single point (8 atoms, 576 k-points): 53 s on 4 vCPUs (AMD EPYC).", "Together these used 19 vCPU-minutes."]}}